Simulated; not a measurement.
{"formula": "TaNbMo4", "space_group": "Cmmm", "property": "optical response and colour of a metal", "method": {"name": "r²SCAN", "program": "dft", "known_error": "In our tests on 21 metals, its reflectance near 633 nm missed the measured one by 4 percentage points in the median, but by 19 to 28 in copper, TiN and AuAl₂, and in an earlier test by 38 in VN."}, "notes": ["The spectrum is that of independent particles, without local fields or spin–orbit coupling. The free electrons' damping isn't calculated, but taken as 0.1 eV. The transitions between bands are smeared by 0.1 eV, and their lifetimes, which would smooth peaks and dips, are left out.", "A reflectance is a flat surface's at normal incidence, and the colour is that of its mirror reflection in daylight. They and ε are means over polarisations. The film is free-standing and has that mean ε, and the sunlight is AM1.5G. The sphere is far smaller than the wavelength, and a value for a range is a mean over photon energy. The dip is the lowest clear local minimum from 390 to 750 nm, and its place is only rough.", "The lowest plasmon is taken as the first energy at which ε₁ rises through zero with an ε₂ under 2, or under 5 if that zero is sharp. The strongest peak of energy loss can lie far higher. Over 8 eV ε₁ often grazes zero, so the plasmon can be many eV wide, and another zero could have counted. Its energy hasn't been tested against measurement."], "structure": {"cell": {"a": 4.509, "b": 9.629, "c": 4.514}, "sites": [["Ta", "2a", 0, 0, 0], ["Nb", "2c", 0.5, 0, 0.5], ["Mo", "4i", 0, 0.3292, 0], ["Mo", "4j", 0, 0.1705, 0.5]], "relaxed_in": "r²SCAN", "starting_structure": "a calculated one from the Alexandria database"}, "values": {"unscreened_plasma_energy_of_free_electrons_eV": 6.97, "least_unscreened_plasma_energy_over_polarisations_eV": 6.55, "polarisation_of_plasmon_and_onset": "none, as they are those of the mean ε", "lowest_plasmon_eV": 11.0, "interband_onset_eV": null, "reflectance_percent": {"450 nm": 60, "550 nm": 55, "633 nm": 58, "650 nm": 58}, "permittivity_at_633_nm": {"ε1": -0.23, "ε2": 25}, "dip_in_reflectance": {"wavelength_nm": 540, "reflectance_percent": 55}, "interband_ε2": {"0.5 eV": 44, "0.75 eV": 43, "1 eV": 44, "1.25 eV": 37, "1.5 eV": 31, "2 eV": 25, "3 eV": 23, "5 eV": 20}, "plasmonic_quality_−ε1/ε2_at_633_nm": 0.01, "colour_CIELAB": {"L*": 80, "a*": 2, "b*": -3, "C*": 4}, "sunlight_absorbed_by_an_opaque_piece_percent": 35, "daylight_through_a_10_nm_film_percent": 17, "width_of_hyperbolic_range_eV": 0.0, "absorption_of_a_small_sphere_in_water_um2_per_um3": {"400 to 700 nm": 9.8, "700 to 1350 nm": 3.9}, "mean_interband_ε2_from_800_to_2500_nm": 39}, "ground_state": {"method": "r²SCAN", "program": "dft", "energy_above_hull_meV_per_atom": 0, "magnetic_order": "none"}, "notes_on_the_results": {"notes": ["The free electrons' plasma energy is 6.97 eV (7.2 along a, 6.5 along b and 7.2 along c). The mean ε₁ first rises through zero at 1.98 eV, but with an ε₂ of 25 that is too damped to count as a plasmon. The lowest zero that is sharp, or has little loss, is the plasmon at 11.00 eV.", "Up to 8 eV, the mean ε₂ of the transitions between bands has a local peak of 30 at 2.6 eV. It is already over 1 at 0.3 eV, the lowest energy that is looked at, so no onset is given. A clear window, in which it stays under 1 just above the plasmon, is looked for only where the plasmon lies under 5 eV.", "At 633 nm, by axis, ε is 0.15 + 24i along a, −0.73 + 29i along b and −0.10 + 24i along c. Depending on the polarisation, it reflects 56% along a, 60% along b and 56% along c, a contrast of 3 points by the unrounded values.", "The absorption of a small sphere of it in water has no strong, clear peak between 0.5 and 5 eV, but rises to 24 μm² per μm³ by 5 eV. The sphere's plasmon needs ε₁ near −3.5 and a small ε₂.", "From 3.50 eV to 4.13 eV, ε₁ is negative for one polarisation and positive for another, and that is the widest of several such stretches. But to count as hyperbolic it has to be larger in size than ε₂ in both, and no such range is 0.05 eV wide. Within that stretch it comes nearest at 3.60 eV, where ε is −0.79 + 20i along a, 1.0 + 19i along b and −1.0 + 20i along c."]}, "run_times": {"this_property": ["r²SCAN single point with independent-particle optics (6 atoms, 640 k-points, 60 empty bands, k·p interpolation between the k-points): 6.7 min on 4 vCPUs (AMD EPYC)."]}}